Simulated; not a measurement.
{"series": "ZrO2, in a cell of 32 formula units, as a film at -2% strain", "what_changes": "the film's plane", "about": "These values are gathered from the members' own records, and the series may have further members that aren't given here. A pair of members is compared in the methods that have both. The methods disagree on it if two put it in opposite orders, each by more than any stated margin, and it's otherwise too close to tell if one is within that margin. Signs are counted likewise. A percentage is null where the mean size is within the margin. Agreement between methods doesn't show that they're right.", "quantities": [{"quantity": "the monoclinic (P2₁/c) phase's energy over that of the polar phase in the film's named orientation, in meV per formula unit", "methods_and_checks": ["DFT, from structures that the learned potential PET-MAD proposed. Each semilocal functional has its own relaxations, and any other method is a single point on those of r²SCAN+rVV10. A film is a bulk cell, strained from its own composition's stress-free polar phase. This phase takes its lowest orientation on that plane in r²SCAN+rVV10, while the polar one that it's set against isn't turned. The other methods mostly keep that orientation, which needn't be their lowest. The nearest checks against measurements follow, for r²SCAN+rVV10. The tetragonal phase's energy over the monoclinic's at 0 K, against the heats of that change in hot HfO2 and ZrO2: 28% too high on 2 values (mark 30%); the change is 98% off. This missed our marks. Whether the dopants with which one lab found a high remanent polarisation (Y, La, Sr, Ba, Nd, Sm and Er) favour polar over monoclinic HfO2, at 6.25%, more than those with a low one (Al, Ga, In, Mg, Co and Ni): 42 of 42 pairs go the right way. This met our marks. The order within either group wasn't tested. Which way HfO2's phases move with more Y, Sr, Ba, Mg or Ce, against experiment: 5 of 6 go the right way. This met our marks. The wrong one is Mg's."], "members": [{"member": "(001)", "r²SCAN+rVV10": -26.5, "r²SCAN": -41.6, "PBEsol": -42.6, "LDA": -28.9, "HSE06": -49.4, "RPA@r²SCAN": -27.8}, {"member": "(111)", "note": "No value, as the monoclinic phase distorted past our own limits for counting it as that phase."}, {"member": "(011)", "r²SCAN+rVV10": -31.6, "r²SCAN": -48.4, "PBEsol": -43.5, "LDA": -27.0, "HSE06": -60.8}, {"member": "(101)", "note": "Its own record lists a doubt. The cell that is listed as the monoclinic phase is strongly distorted, and lies 40% of the way to the tetragonal phase.", "r²SCAN": 13.2, "PBEsol": 23.2, "LDA": 41.1, "HSE06": 0.0}]}, {"quantity": "the tetragonal (P4₂/nmc) phase's energy over that of the polar phase in the film's named orientation, in meV per formula unit", "methods_and_checks": ["DFT, from structures that the learned potential PET-MAD proposed. Each semilocal functional has its own relaxations, and any other method is a single point on those of r²SCAN+rVV10. A film is a bulk cell, strained from its own composition's stress-free polar phase. This phase takes its lowest orientation on that plane in r²SCAN+rVV10, while the polar one that it's set against isn't turned. The other methods mostly keep that orientation, which needn't be their lowest. The nearest checks against measurements follow, for r²SCAN+rVV10. The tetragonal phase's energy over the monoclinic's at 0 K, against the heats of that change in hot HfO2 and ZrO2: 28% too high on 2 values (mark 30%); the change is 98% off. This missed our marks. Whether the dopants with which one lab found a high remanent polarisation (Y, La, Sr, Ba, Nd, Sm and Er) favour polar over monoclinic HfO2, at 6.25%, more than those with a low one (Al, Ga, In, Mg, Co and Ni): 42 of 42 pairs go the right way. This met our marks. The order within either group wasn't tested. Which way HfO2's phases move with more Y, Sr, Ba, Mg or Ce, against experiment: 5 of 6 go the right way. This met our marks. The wrong one is Mg's."], "members": [{"member": "(001)", "r²SCAN+rVV10": 18.0, "r²SCAN": 23.3, "PBEsol": 15.4, "LDA": -4.6, "HSE06": 22.2, "RPA@r²SCAN": 14.2}, {"member": "(111)", "r²SCAN+rVV10": 8.3, "r²SCAN": 10.9, "PBEsol": 7.7, "LDA": -9.1, "HSE06": 11.9}, {"member": "(011)", "r²SCAN+rVV10": 10.3, "r²SCAN": 15.4, "PBEsol": 9.6, "LDA": -8.8, "HSE06": 15.3}, {"member": "(101)", "r²SCAN+rVV10": 25.8, "r²SCAN": 29.0, "PBEsol": 23.7, "LDA": 6.0, "HSE06": 28.0}], "agreement": {"margin": 2.0, "all methods": {"on_each_member's_sign": {"agree": 1, "disagree": 3}, "on_each_pair's_order": {"agree": 5, "disagree": 0, "too_close_to_tell": 1}}, "r²SCAN against r²SCAN+rVV10": {"on_each_member's_sign": {"agree": 4, "disagree": 0}, "on_each_pair's_order": {"agree": 5, "disagree": 0, "too_close_to_tell": 1}, "mean_difference": 4.05, "mean_absolute_difference_as_percent_of_the_mean_size": 26.0, "mean_absolute_difference_in_changes_between_members_as_percent_of_their_mean_size": 16.6}, "PBEsol against r²SCAN+rVV10": {"on_each_member's_sign": {"agree": 4, "disagree": 0}, "on_each_pair's_order": {"agree": 5, "disagree": 0, "too_close_to_tell": 1}, "mean_difference": -1.5, "mean_absolute_difference_as_percent_of_the_mean_size": 9.6, "mean_absolute_difference_in_changes_between_members_as_percent_of_their_mean_size": 12.3}, "LDA against r²SCAN+rVV10": {"on_each_member's_sign": {"agree": 1, "disagree": 3}, "on_each_pair's_order": {"agree": 5, "disagree": 0, "too_close_to_tell": 1}, "mean_difference": -19.7, "mean_absolute_difference_as_percent_of_the_mean_size": 126.4, "mean_absolute_difference_in_changes_between_members_as_percent_of_their_mean_size": 27.1}, "HSE06 against r²SCAN+rVV10": {"on_each_member's_sign": {"agree": 4, "disagree": 0}, "on_each_pair's_order": {"agree": 5, "disagree": 0, "too_close_to_tell": 1}, "mean_difference": 3.75, "mean_absolute_difference_as_percent_of_the_mean_size": 24.0, "mean_absolute_difference_in_changes_between_members_as_percent_of_their_mean_size": 15.0}}}, {"quantity": "the best-oriented polar phase's energy over that of the polar phase in the film's named orientation, in meV per formula unit", "methods_and_checks": ["DFT, from structures that the learned potential PET-MAD proposed. Each semilocal functional has its own relaxations, and any other method is a single point on those of r²SCAN+rVV10. A film is a bulk cell, strained from its own composition's stress-free polar phase. This phase takes its lowest orientation on that plane in r²SCAN+rVV10, while the polar one that it's set against isn't turned. The other methods mostly keep that orientation, which needn't be their lowest. The nearest checks against measurements follow, for r²SCAN+rVV10. The tetragonal phase's energy over the monoclinic's at 0 K, against the heats of that change in hot HfO2 and ZrO2: 28% too high on 2 values (mark 30%); the change is 98% off. This missed our marks. Whether the dopants with which one lab found a high remanent polarisation (Y, La, Sr, Ba, Nd, Sm and Er) favour polar over monoclinic HfO2, at 6.25%, more than those with a low one (Al, Ga, In, Mg, Co and Ni): 42 of 42 pairs go the right way. This met our marks. The order within either group wasn't tested. Which way HfO2's phases move with more Y, Sr, Ba, Mg or Ce, against experiment: 5 of 6 go the right way. This met our marks. The wrong one is Mg's."], "members": [{"member": "(001)", "r²SCAN+rVV10": -23.3, "r²SCAN": -21.9, "PBEsol": -22.2, "LDA": -24.1, "HSE06": -19.8, "RPA@r²SCAN": -14.3}, {"member": "(111)", "r²SCAN+rVV10": -0.4, "r²SCAN": -0.4, "PBEsol": -0.4, "LDA": -0.3, "HSE06": -0.4}, {"member": "(011)", "r²SCAN+rVV10": 0.0, "r²SCAN": 0.0, "PBEsol": 0.0, "LDA": 0.0, "HSE06": 0.0}, {"member": "(101)", "r²SCAN+rVV10": 0.0, "r²SCAN": 0.0, "PBEsol": 0.0, "LDA": 0.0, "HSE06": 0.0}], "agreement": {"margin": 2.0, "all methods": {"on_each_member's_sign": {"agree": 1, "disagree": 0, "too_close_to_tell": 3}, "on_each_pair's_order": {"agree": 3, "disagree": 0, "too_close_to_tell": 3}}, "r²SCAN against r²SCAN+rVV10": {"on_each_member's_sign": {"agree": 1, "disagree": 0, "too_close_to_tell": 3}, "on_each_pair's_order": {"agree": 3, "disagree": 0, "too_close_to_tell": 3}, "mean_difference": 0.35, "mean_absolute_difference_as_percent_of_the_mean_size": 5.9, "mean_absolute_difference_in_changes_between_members_as_percent_of_their_mean_size": 6.0}, "PBEsol against r²SCAN+rVV10": {"on_each_member's_sign": {"agree": 1, "disagree": 0, "too_close_to_tell": 3}, "on_each_pair's_order": {"agree": 3, "disagree": 0, "too_close_to_tell": 3}, "mean_difference": 0.275, "mean_absolute_difference_as_percent_of_the_mean_size": 4.6, "mean_absolute_difference_in_changes_between_members_as_percent_of_their_mean_size": 4.7}, "LDA against r²SCAN+rVV10": {"on_each_member's_sign": {"agree": 1, "disagree": 0, "too_close_to_tell": 3}, "on_each_pair's_order": {"agree": 3, "disagree": 0, "too_close_to_tell": 3}, "mean_difference": -0.175, "mean_absolute_difference_as_percent_of_the_mean_size": 3.8, "mean_absolute_difference_in_changes_between_members_as_percent_of_their_mean_size": 3.8}, "HSE06 against r²SCAN+rVV10": {"on_each_member's_sign": {"agree": 1, "disagree": 0, "too_close_to_tell": 3}, "on_each_pair's_order": {"agree": 3, "disagree": 0, "too_close_to_tell": 3}, "mean_difference": 0.875, "mean_absolute_difference_as_percent_of_the_mean_size": 14.8, "mean_absolute_difference_in_changes_between_members_as_percent_of_their_mean_size": 14.9}}}, {"quantity": "the polar phase's gap, in eV", "methods_and_checks": ["DFT, from structures that the learned potential PET-MAD proposed. Each semilocal functional has its own relaxations, and any other method is a single point on those of r²SCAN+rVV10. A film is a bulk cell, strained from its own composition's stress-free polar phase. The gap counts a defect's level. The nearest checks against measurements follow. The HSE06 gap, against a film of Hf0.5Zr0.5O2: 6% too high on 1 value (mark 10%). This met our marks."], "members": [{"member": "(001)", "r²SCAN+rVV10": 4.37, "r²SCAN": 4.37, "PBEsol": 3.82, "LDA": 3.86, "HSE06": 5.49, "G₀W₀@r²SCAN": 5.78}, {"member": "(111)", "r²SCAN+rVV10": 4.45, "r²SCAN": 4.44, "PBEsol": 3.9, "LDA": 3.94, "HSE06": 5.57}, {"member": "(011)", "r²SCAN+rVV10": 4.46, "r²SCAN": 4.45, "PBEsol": 3.92, "LDA": 3.95, "HSE06": 5.58}, {"member": "(101)", "r²SCAN+rVV10": 4.4, "r²SCAN": 4.4, "PBEsol": 3.85, "LDA": 3.89, "HSE06": 5.52}], "agreement": {"margin": 0.03, "all methods": {"on_each_member's_sign": {"agree": 4, "disagree": 0}, "on_each_pair's_order": {"agree": 4, "disagree": 0, "too_close_to_tell": 2}}, "r²SCAN against r²SCAN+rVV10": {"on_each_member's_sign": {"agree": 4, "disagree": 0}, "on_each_pair's_order": {"agree": 4, "disagree": 0, "too_close_to_tell": 2}, "mean_difference": -0.005, "mean_absolute_difference_as_percent_of_the_mean_size": 0.1, "mean_absolute_difference_in_changes_between_members_as_percent_of_their_mean_size": 12.5}, "PBEsol against r²SCAN+rVV10": {"on_each_member's_sign": {"agree": 4, "disagree": 0}, "on_each_pair's_order": {"agree": 4, "disagree": 0, "too_close_to_tell": 2}, "mean_difference": -0.548, "mean_absolute_difference_as_percent_of_the_mean_size": 12.4, "mean_absolute_difference_in_changes_between_members_as_percent_of_their_mean_size": 9.4}, "LDA against r²SCAN+rVV10": {"on_each_member's_sign": {"agree": 4, "disagree": 0}, "on_each_pair's_order": {"agree": 4, "disagree": 0, "too_close_to_tell": 2}, "mean_difference": -0.51, "mean_absolute_difference_as_percent_of_the_mean_size": 11.5, "mean_absolute_difference_in_changes_between_members_as_percent_of_their_mean_size": 0.0}, "HSE06 against r²SCAN+rVV10": {"on_each_member's_sign": {"agree": 4, "disagree": 0}, "on_each_pair's_order": {"agree": 4, "disagree": 0, "too_close_to_tell": 2}, "mean_difference": 1.12, "mean_absolute_difference_as_percent_of_the_mean_size": 25.3, "mean_absolute_difference_in_changes_between_members_as_percent_of_their_mean_size": 0.0}}}, {"quantity": "the barrier to uniform reversal by the tetragonal structure, in meV per formula unit", "methods_and_checks": ["DFT, from structures that the learned potential PET-MAD proposed. Each semilocal functional has its own relaxations, and any other method is a single point on those of r²SCAN+rVV10. A film is a bulk cell, strained from its own composition's stress-free polar phase. A barrier is its top over the starting state, so it leaves out the larger climb from any lower structure on the way. Barriers have no measured values. The nearest checks against measurements follow, for r²SCAN+rVV10. The steepest slope of a uniform reversal's energy against its polarisation, on the route where it's least, against the coercive fields along c of (111) HfO2 films with Ce, Y or Zr: 7.7 times as large on 5 values (mark 50%). This missed our marks. Films switch by nuclei and moving walls."], "members": [{"member": "(001)", "r²SCAN+rVV10": 46.6, "r²SCAN": 45.4, "PBEsol": 43.5, "LDA": 38.8, "HSE06": 42.7, "RPA@r²SCAN": 47.1}, {"member": "(111)", "r²SCAN+rVV10": 34.4, "r²SCAN": 31.0, "PBEsol": 33.0, "LDA": 32.2, "HSE06": 29.2}, {"member": "(011)", "r²SCAN+rVV10": 37.1, "r²SCAN": 35.3, "PBEsol": 35.0, "LDA": 31.3, "HSE06": 34.2}, {"member": "(101)", "note": "Its own record lists a doubt. In r²SCAN the band by the tetragonal structure settled on another way than in r²SCAN+rVV10, so its top (37.7 meV per formula unit) isn't counted as this route's barrier.", "r²SCAN+rVV10": 44.1, "PBEsol": 42.3, "LDA": 41.4, "HSE06": 37.5}], "agreement": {"margin": 2.0, "all methods": {"on_each_member's_sign": {"agree": 4, "disagree": 0}, "on_each_pair's_order": {"agree": 4, "disagree": 1, "too_close_to_tell": 1}}, "PBEsol against r²SCAN+rVV10": {"on_each_member's_sign": {"agree": 4, "disagree": 0}, "on_each_pair's_order": {"agree": 4, "disagree": 0, "too_close_to_tell": 2}, "mean_difference": -2.1, "mean_absolute_difference_as_percent_of_the_mean_size": 5.2, "mean_absolute_difference_in_changes_between_members_as_percent_of_their_mean_size": 12.4}, "LDA against r²SCAN+rVV10": {"on_each_member's_sign": {"agree": 4, "disagree": 0}, "on_each_pair's_order": {"agree": 4, "disagree": 1, "too_close_to_tell": 1}, "mean_difference": -4.63, "mean_absolute_difference_as_percent_of_the_mean_size": 11.4, "mean_absolute_difference_in_changes_between_members_as_percent_of_their_mean_size": 45.6}, "HSE06 against r²SCAN+rVV10": {"on_each_member's_sign": {"agree": 4, "disagree": 0}, "on_each_pair's_order": {"agree": 6, "disagree": 0}, "mean_difference": -4.65, "mean_absolute_difference_as_percent_of_the_mean_size": 11.5, "mean_absolute_difference_in_changes_between_members_as_percent_of_their_mean_size": 28.4}, "r²SCAN against r²SCAN+rVV10": {"on_each_member's_sign": {"agree": 3, "disagree": 0}, "on_each_pair's_order": {"agree": 3, "disagree": 0}, "mean_difference": -2.13, "mean_absolute_difference_as_percent_of_the_mean_size": 5.4, "mean_absolute_difference_in_changes_between_members_as_percent_of_their_mean_size": 18.0}}}, {"quantity": "the barrier to uniform reversal across the cation planes, in meV per formula unit", "methods_and_checks": ["DFT, from structures that the learned potential PET-MAD proposed. Each semilocal functional has its own relaxations, and any other method is a single point on those of r²SCAN+rVV10. A film is a bulk cell, strained from its own composition's stress-free polar phase. A barrier is its top over the starting state, so it leaves out the larger climb from any lower structure on the way. Barriers have no measured values. The nearest checks against measurements follow, for r²SCAN+rVV10. The steepest slope of a uniform reversal's energy against its polarisation, on the route where it's least, against the coercive fields along c of (111) HfO2 films with Ce, Y or Zr: 7.7 times as large on 5 values (mark 50%). This missed our marks. Films switch by nuclei and moving walls."], "members": [{"member": "(001)", "note": "Its own record lists a doubt. In LDA the band across the cation planes settled on another way than in r²SCAN+rVV10, so its top (114.5 meV per formula unit) isn't counted as this route's barrier.", "r²SCAN+rVV10": 123.2, "r²SCAN": 132.4, "PBEsol": 130.0, "HSE06": 152.2, "RPA@r²SCAN": 143.8}, {"member": "(111)", "r²SCAN+rVV10": 112.6, "r²SCAN": 126.2, "PBEsol": 119.5, "LDA": 115.5, "HSE06": 147.1}, {"member": "(011)", "r²SCAN+rVV10": 122.7, "r²SCAN": 135.6, "PBEsol": 129.8, "LDA": 126.4, "HSE06": 156.6}, {"member": "(101)", "r²SCAN+rVV10": 107.0, "r²SCAN": 121.1, "PBEsol": 113.7, "LDA": 108.2, "HSE06": 142.5}], "agreement": {"margin": 2.0, "all methods": {"on_each_member's_sign": {"agree": 4, "disagree": 0}, "on_each_pair's_order": {"agree": 5, "disagree": 0, "too_close_to_tell": 1}}, "r²SCAN against r²SCAN+rVV10": {"on_each_member's_sign": {"agree": 4, "disagree": 0}, "on_each_pair's_order": {"agree": 5, "disagree": 0, "too_close_to_tell": 1}, "mean_difference": 12.4, "mean_absolute_difference_as_percent_of_the_mean_size": 10.7, "mean_absolute_difference_in_changes_between_members_as_percent_of_their_mean_size": 26.2}, "PBEsol against r²SCAN+rVV10": {"on_each_member's_sign": {"agree": 4, "disagree": 0}, "on_each_pair's_order": {"agree": 5, "disagree": 0, "too_close_to_tell": 1}, "mean_difference": 6.88, "mean_absolute_difference_as_percent_of_the_mean_size": 5.9, "mean_absolute_difference_in_changes_between_members_as_percent_of_their_mean_size": 2.2}, "HSE06 against r²SCAN+rVV10": {"on_each_member's_sign": {"agree": 4, "disagree": 0}, "on_each_pair's_order": {"agree": 5, "disagree": 0, "too_close_to_tell": 1}, "mean_difference": 33.2, "mean_absolute_difference_as_percent_of_the_mean_size": 28.5, "mean_absolute_difference_in_changes_between_members_as_percent_of_their_mean_size": 34.2}, "LDA against r²SCAN+rVV10": {"on_each_member's_sign": {"agree": 3, "disagree": 0}, "on_each_pair's_order": {"agree": 3, "disagree": 0}, "mean_difference": 2.6, "mean_absolute_difference_as_percent_of_the_mean_size": 2.3, "mean_absolute_difference_in_changes_between_members_as_percent_of_their_mean_size": 15.9}}}, {"quantity": "the barrier on the lowest free path found, in meV per formula unit", "methods_and_checks": ["DFT, from structures that the learned potential PET-MAD proposed. Each semilocal functional has its own relaxations, and any other method is a single point on those of r²SCAN+rVV10. A film is a bulk cell, strained from its own composition's stress-free polar phase. A barrier is its top over the starting state, so it leaves out the larger climb from any lower structure on the way. On a free path the rows of atoms needn't reverse in step, so its barrier depends on the cell's size. The main method is r²SCAN+rVV10. The other methods have only the saddle that is highest in the main one. Barriers have no measured values. The nearest checks against measurements follow, for r²SCAN+rVV10. The steepest slope of a uniform reversal's energy against its polarisation, on the route where it's least, against the coercive fields along c of (111) HfO2 films with Ce, Y or Zr: 7.7 times as large on 5 values (mark 50%). This missed our marks. Films switch by nuclei and moving walls."], "members": [{"member": "(001)", "note": "Its own record lists a doubt. In PET-MAD the free path passes through a structure 31 meV per formula unit below both polar states. The barrier that is given counts from the start, and the climb out of that structure is larger.", "r²SCAN+rVV10": 27.7, "r²SCAN": 27.8, "PBEsol": 25.8, "LDA": 29.5, "HSE06": 31.3}, {"member": "(111)", "r²SCAN+rVV10": 24.1, "r²SCAN": 25.2, "PBEsol": 22.7, "LDA": 24.8, "HSE06": 28.8}, {"member": "(011)", "note": "Its own record lists a doubt. In PET-MAD the free path passes through a structure 28 meV per formula unit below both polar states. The barrier that is given counts from the start, and the climb out of that structure is larger.", "r²SCAN+rVV10": 19.4, "r²SCAN": 20.8, "PBEsol": 19.5, "LDA": 20.7, "HSE06": 24.1}, {"member": "(101)", "r²SCAN+rVV10": 40.0, "PBEsol": 41.6, "LDA": 40.4}]}, {"quantity": "the polarisation that reverses by the tetragonal structure, in μC/cm²", "methods_and_checks": ["DFT, from structures that the learned potential PET-MAD proposed. Each semilocal functional has its own relaxations, and any other method is a single point on those of r²SCAN+rVV10. A film is a bulk cell, strained from its own composition's stress-free polar phase. The nearest checks against measurements follow, for r²SCAN+rVV10. The polarisation by the tetragonal route, against spontaneous ones inferred from Y-doped HfO2 films: 12% off on 3 values (mark 20%). This met our marks. That polarisation, against √3 times the remanent one of (111) HfO2 films with Ce, Y or Zr: 2.1 times as large on 5 values (mark 20%); the changes are 46% off; 2 of 2 go the right way. This missed our marks. A remanent value counts only the part of a film that is polar and switches."], "members": [{"member": "(001)", "r²SCAN+rVV10": 60.7, "r²SCAN": 59.1, "PBEsol": 61.0, "LDA": 62.0}, {"member": "(111)", "r²SCAN+rVV10": 58.1, "r²SCAN": 56.1, "PBEsol": 58.6, "LDA": 60.5}, {"member": "(011)", "r²SCAN+rVV10": 57.9, "r²SCAN": 56.3, "PBEsol": 58.4, "LDA": 59.8}, {"member": "(101)", "r²SCAN+rVV10": 58.5, "r²SCAN": 56.4, "PBEsol": 59.1, "LDA": 61.1}], "agreement": {"margin": 0.3, "all methods": {"on_each_member's_sign": {"agree": 4, "disagree": 0}, "on_each_pair's_order": {"agree": 3, "disagree": 0, "too_close_to_tell": 3}}, "r²SCAN against r²SCAN+rVV10": {"on_each_member's_sign": {"agree": 4, "disagree": 0}, "on_each_pair's_order": {"agree": 3, "disagree": 0, "too_close_to_tell": 3}, "mean_difference": -1.83, "mean_absolute_difference_as_percent_of_the_mean_size": 3.1, "mean_absolute_difference_in_changes_between_members_as_percent_of_their_mean_size": 21.6}, "PBEsol against r²SCAN+rVV10": {"on_each_member's_sign": {"agree": 4, "disagree": 0}, "on_each_pair's_order": {"agree": 5, "disagree": 0, "too_close_to_tell": 1}, "mean_difference": 0.475, "mean_absolute_difference_as_percent_of_the_mean_size": 0.8, "mean_absolute_difference_in_changes_between_members_as_percent_of_their_mean_size": 10.2}, "LDA against r²SCAN+rVV10": {"on_each_member's_sign": {"agree": 4, "disagree": 0}, "on_each_pair's_order": {"agree": 5, "disagree": 0, "too_close_to_tell": 1}, "mean_difference": 2.05, "mean_absolute_difference_as_percent_of_the_mean_size": 3.5, "mean_absolute_difference_in_changes_between_members_as_percent_of_their_mean_size": 50.0}}}, {"quantity": "the polarisation that reverses across the cation planes, in μC/cm²", "methods_and_checks": ["DFT, from structures that the learned potential PET-MAD proposed. Each semilocal functional has its own relaxations, and any other method is a single point on those of r²SCAN+rVV10. A film is a bulk cell, strained from its own composition's stress-free polar phase. The nearest checks against measurements follow, for r²SCAN+rVV10. The polarisation by the tetragonal route, against spontaneous ones inferred from Y-doped HfO2 films: 12% off on 3 values (mark 20%). This met our marks. That polarisation, against √3 times the remanent one of (111) HfO2 films with Ce, Y or Zr: 2.1 times as large on 5 values (mark 20%); the changes are 46% off; 2 of 2 go the right way. This missed our marks. A remanent value counts only the part of a film that is polar and switches."], "members": [{"member": "(001)", "r²SCAN+rVV10": 64.4, "r²SCAN": 65.3, "PBEsol": 64.7, "LDA": 65.6}, {"member": "(111)", "r²SCAN+rVV10": 64.1, "r²SCAN": 65.4, "PBEsol": 64.1, "LDA": 64.1}, {"member": "(011)", "r²SCAN+rVV10": 64.6, "r²SCAN": 65.6, "PBEsol": 64.7, "LDA": 65.1}, {"member": "(101)", "r²SCAN+rVV10": 64.2, "r²SCAN": 65.7, "PBEsol": 64.1, "LDA": 64.0}], "agreement": {"margin": 0.3, "all methods": {"on_each_member's_sign": {"agree": 4, "disagree": 0}, "on_each_pair's_order": {"agree": 0, "disagree": 1, "too_close_to_tell": 5}}, "r²SCAN against r²SCAN+rVV10": {"on_each_member's_sign": {"agree": 4, "disagree": 0}, "on_each_pair's_order": {"agree": 0, "disagree": 0, "too_close_to_tell": 6}, "mean_difference": 1.18, "mean_absolute_difference_as_percent_of_the_mean_size": 1.8, "mean_absolute_difference_in_changes_between_members_as_percent_of_their_mean_size": null}, "PBEsol against r²SCAN+rVV10": {"on_each_member's_sign": {"agree": 4, "disagree": 0}, "on_each_pair's_order": {"agree": 2, "disagree": 0, "too_close_to_tell": 4}, "mean_difference": 0.075, "mean_absolute_difference_as_percent_of_the_mean_size": 0.2, "mean_absolute_difference_in_changes_between_members_as_percent_of_their_mean_size": null}, "LDA against r²SCAN+rVV10": {"on_each_member's_sign": {"agree": 4, "disagree": 0}, "on_each_pair's_order": {"agree": 2, "disagree": 0, "too_close_to_tell": 4}, "mean_difference": 0.375, "mean_absolute_difference_as_percent_of_the_mean_size": 0.7, "mean_absolute_difference_in_changes_between_members_as_percent_of_their_mean_size": null}}}]}